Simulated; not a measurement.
{"formula": "Eu2AlTiO6", "space_group": "P2_1/c", "property": "Bader charges", "method": {"name": "r²SCAN, with Bader's analysis of the density", "program": "our DFT code", "known_error": "In our tests on over 100 crystals, our DFT code's and VASP's mean charges of an element differed by 0.01 e in the median, and by about 0.3 e at most, in perchlorates, where our DFT code's match a calculation with all the electrons."}, "notes": ["A Bader charge is not an oxidation state: in a salt it's usually smaller, and in an alloy it also counts how the atoms share the space.", "Our own script averages the atoms' charges, and gives any maximum of the density on a bond between two like atoms of a non-metal or metalloid to those atoms.", "Electrons between the atoms, as in an electride, count as an atom's unless the density has a maximum there.", "The remaining notes are on the crystal's structure and ground state.", "r²SCAN can make the volume of a compound of divalent Eu 5% too small. It also binds trivalent Eu too weakly, by about 0.6 eV for each Eu atom beyond its usual error, in our test against measurement.", "r²SCAN can choose the wrong magnetic order in a metal."], "caution": "The crystal's structure or ground state is in some doubt; see the notes after the results.", "structure": {"cell": {"a": 5.396, "b": 5.39, "c": 9.349, "beta": 125.21}, "sites": [["Eu", "4e", 0.2465, 0.0196, 0.7496], ["Al", "2a", 0, 0, 0], ["Ti", "2d", 0.5, 0, 0.5], ["O", "4e", 0.1933, 0.2271, 0.4725], ["O", "4e", 0.2445, 0.7207, 0.4722], ["O", "4e", 0.3002, 0.0066, 0.2467]], "relaxed_in": "r²SCAN", "starting_structure": "a guess, made by putting other elements into another crystal's structure, and relaxing or resizing it with learned potentials"}, "values": {"mean_charges_e": {"Eu": 1.88, "Al": 2.59, "Ti": 2.32, "O": -1.45}, "mean_basin_volumes_Å3": {"Eu": 15.2, "Al": 3.1, "Ti": 6.6, "O": 11.8}}, "ground_state": {"method": "r²SCAN", "program": "our DFT code", "energy_above_hull_meV_per_atom": 0, "magnetic_order": "ferromagnetic", "kind_of_order_is_decided_in_this_method": false}, "notes_on_the_results": {"notes": ["The remaining notes are on the crystal's structure and ground state.", "Its Eu has a moment of about 6 μB, which marks it as trivalent, or nearly so. The real trivalent ion has no moment in its ground state, since its orbital moment, which is left out here, cancels its spin. r²SCAN also puts its one empty majority-spin 4f level at or just above the Fermi level, which closes any real gap or makes it far too narrow.", "The magnetic order is undecided, since the lowest states are too close to rank with confidence.", "r²SCAN puts europium's filled 4f states too high, which often closes a gap, and then makes its magnetic order unreliable. In that functional the crystal's electrons nearly fill whole bands, so the real one may well be a semiconductor."]}, "run_times": {"this_property": ["Our DFT code, r²SCAN single point with Bader charges (20 atoms, 392 k-points, spin-polarised): 60 s on 16 vCPUs (AMD EPYC)."]}}